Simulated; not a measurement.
{"step": "SiHI3* → SiI3* + H*", "face": "tetragonal MoSi₂(110)", "about": "Part of a network of reactions for the thermal atomic layer deposition of MoSi2 on itself. The slab was cut from the crystal at rev-vdW-DF2's lattice (a = 3.215, c = 7.867 Å), and is 6.8 Å thick, with its lowest 50% of atoms held and Mo and Si outermost. In rev-vdW-DF2 its surface energy is 8% above that of the lowest face that was tried, (112), at chemical potentials midway between those of the film's equilibria with its two neighbouring solids. In rev-vdW-DF2's tests of this slab with Cl, CO and an adatom, a finer k-mesh than the energies' moved an energy of adsorption by up to 0.005 eV (0.2%), a wider cell (where the site was the same) by 0.007 eV (0.3%), and more held layers by 0.04 eV (2.1%), where the percentages are of those energies' mean size. The film is taken to be this form of the crystal, though it may grow in another, or be amorphous.", "method": "Plane-wave PAW DFT in our DFT code. rev-vdW-DF2 made the structures and vibrations, from starts that learned potentials proposed, and r²SCAN+rVV10, optB88-vdW and RPBE are single points on those structures. optB88-vdW is close kin to rev-vdW-DF2, so their agreement shows little, and RPBE has no dispersion, so it binds large fragments too weakly. A star marks what is adsorbed. Each fragment is alone in its cell on a clean face, where a film that grows is crowded and rough. Energies are electronic, with no zero-point energy unless they say so. The slab is Mo28Si56, with its lowest 42 atoms held, in a cell of 1.25 nm² by 25 Å, with a dipole correction. Its k-mesh is 2×2 shifted for structures and 3×3 for energies, which are extrapolated from a Gaussian smearing of 0.2 eV. Each energy had a search for lower electronic states. rev-vdW-DF2's also tested for a magnet, and the other methods have spin only where it found one. Wavenumbers are with the slab held still, so by the reduced mass the stretch of a bond to one of its atoms is too low, by up to about half where that atom is much the lighter. Reactants and products are each at their lowest found, and apart, from runs that aren't among those timed here. For a metal complex that any cycle doses, a whole silane, H2, O2, O3 and N2O, that is only among the forms in which it lands from the gas. Free molecules and solids were relaxed in rev-vdW-DF2 too, in cells and meshes of their own, and each method has one cutoff for them and the slab. Atoms count as bonded within 1.22 times the sum of their covalent radii plus 0.1 Å, and hollows of different stacking aren't told apart.", "search": "The learned potential PET-MAD began 18 scans and 40 guesses with the bonds half made, and refined the lowest, which it also tried at 24 other places. Another learned potential climbed from 32 copies of the lowest tops. DFT tried 1 of the lowest paths, and a lower one may exist. Moves between sites and conformers are taken to be faster than the step. One calculator jumped between all these structures, which is the likely cause of any warning on its trajectory's energy.", "known_errors": ["Against 15 barriers of small molecules on Ru, Rh, Ir and NiAl, derived from measurements (three are those of functionals that match molecular beams, one of them RPBE), the mean absolute error was 0.41 eV (46% of the mean size) in rev-vdW-DF2, 0.50 (55%) in r²SCAN+rVV10, 0.35 (39%) in optB88-vdW and 0.16 (18%) in RPBE. On average rev-vdW-DF2 put the 7 from the gas 0.56 eV (77%) too low, the 5 splittings on the surface 0.29 eV (31%) too low and the 3 recombinations 0.28 eV (22%) too high. In rev-vdW-DF2, 29 differences between them of over 0.2 eV (0.87 on average) were 58% off, and 86% had the right sign. So rev-vdW-DF2 missed our pass mark (0.2 eV and 25%, with differences under 50% off and 85% right in sign). RPBE met it. Trends between faces are barely tested. No measured case had a halogen, a precursor or a large ligand, or was on Mo or a silicide.", "A random 162 steps were searched again on PET-MAD alone, about three times as hard and from another seed. In rev-vdW-DF2 its top was over 0.1 eV lower (about 14% of a typical barrier) in 24, and that much higher in 11. Only 10 of the lower ones were converged saddles that lead to the products, and those were at most 0.5 eV lower.", "As a test of the program alone, VASP made r²SCAN+rVV10 single points on the same structures for 1099 steps of smaller fragments without spin. Its barriers differed from our DFT code's by a mean 0.004 eV (0.6% of their mean size), and by at most 0.03."], "outcome": "The top is a saddle that was converged on DFT's forces, with a negative curvature along its mode. DFT relaxations from its two sides gave the structures before and after it. Those could stop at 0.05 eV/Å, so either may be a shelf and no true minimum. The Si–H distance is already 1.91 Å in the minimum before this saddle, which is past what counts as a bond. DFT also followed that first stretch, and its top lies 0.54 eV lower in rev-vdW-DF2, though that is no converged saddle.", "top_above_the_reactants_eV": {"r²SCAN+rVV10": 0.66, "optB88-vdW": 0.6, "RPBE": 0.43}, "top_above_the_free_molecule_eV": {"r²SCAN+rVV10": -2.33, "optB88-vdW": -2.47, "RPBE": -0.99, "signs": "agree"}, "reaction_energy_eV": {"rev-vdW-DF2": -0.11, "r²SCAN+rVV10": -0.06, "optB88-vdW": -0.04, "RPBE": -0.22, "range": "0.18 eV, 167% of their mean size (0.07 eV without RPBE)", "signs": "agree"}, "rates": {"about": "By transition-state theory, at kT/h over the highest in free energy of the top and the two sides, with no tunnelling, diffusion or count of equivalent paths. Where two fragments meet, a constant is per site, and is to be multiplied by both coverages. The adsorbate's atoms vibrate harmonically on a rigid slab, with imaginary modes and those under 50 cm⁻¹ raised to that, which understates the entropy of what is loosely bound.", "°C": [200, 300, 400], "forward": {"rev-vdW-DF2_zero_point_change_to_the_top_eV": -0.06, "rev-vdW-DF2_prefactor_over_the_top_at_300_°C_per_s": "1.6e+13", "log10_rate_constant_per_s": {"rev-vdW-DF2": [8.0, 8.9, 9.6], "r²SCAN+rVV10": [6.8, 8.0, 8.8], "optB88-vdW": [7.4, 8.4, 9.2], "RPBE": [9.2, 10.0, 10.5], "range": [2.4, 2.0, 1.7], "range_without_RPBE": [1.2, 0.9, 0.8]}}, "backward": {"rev-vdW-DF2_zero_point_change_to_the_top_eV": 0.01, "rev-vdW-DF2_prefactor_over_the_top_at_300_°C_per_s": "4.0e+12", "log10_rate_constant_per_s": {"rev-vdW-DF2": [5.5, 6.7, 7.6], "r²SCAN+rVV10": [4.8, 6.2, 7.1], "optB88-vdW": [5.6, 6.8, 7.7], "RPBE": [5.6, 6.8, 7.7], "range": [0.8, 0.6, 0.6], "range_without_RPBE": [0.8, 0.6, 0.6]}}, "from_the_gas": {"about": "Of an ideal gas that is trapped at every collision, and then either leaves or takes this step, on 15 sites a nm².", "collisions_per_site_and_s_at_10_Pa": [4000.0, 3600.0, 3300.0], "log10_chance_per_collision": {"rev-vdW-DF2": [0.0, 0.0, 0.0], "r²SCAN+rVV10": [0.0, 0.0, 0.0], "optB88-vdW": [0.0, 0.0, 0.0], "RPBE": [0.0, 0.0, 0.0], "range": [0.0, 0.0, 0.0], "range_without_RPBE": [0.0, 0.0, 0.0]}}}, "in_rev-vdW-DF2": {"apart": {"SiHI3*": "I to 1 Mo (×3); Si to 1 Si", "H*": "H to 1 Mo", "SiI3*": "I to 1 Mo (×2); Si to 1 Mo and 1 Si"}, "along_the_path": {"before": {"eV_against_the_top_on_the_structures_mesh": -0.54, "parting_Si2–H3_Å": 1.91, "bonded": "I to 1 Mo (×2); Si to 1 Mo and 1 Si; H to 1 Mo"}, "top": {"eV_against_the_top_on_the_structures_mesh": 0.0, "parting_Si2–H3_Å": 2.9, "bonded": "I to 1 Mo (×2); Si to 1 Mo and 1 Si; H to 1 Si"}, "after": {"eV_against_the_top_on_the_structures_mesh": -0.33, "parting_Si2–H3_Å": 3.43, "bonded": "I to 1 Mo (×2); Si to 1 Mo and 1 Si; H to 1 Si"}}, "at_the_top": {"bonds_to_the_slab_Å": {"I1–Mo(s)": [2.86], "Si2–Mo(s)": [2.5], "Si2–Si(s)": [2.78], "H3–Si(s)": [1.53], "I5–Mo(s)": [2.87]}, "own_bonds_Å": {"I1–Si2": 2.8, "Si2–I4": 2.5, "Si2–I5": 2.79}, "bader_charge_e": -1.04, "bader_charges_e": {"I1": -0.33, "Si2": 0.64, "H3": -0.59, "I4": -0.43, "I5": -0.33}, "work_function_eV": {"clean": 4.45, "with_it": 4.83}, "d_band_centre_of_the_bonded_atoms_when_clean_eV": -0.11, "largest_move_of_a_slab_atom_Å": 0.22, "wavenumbers_cm-1": "589i 26 32 37 53 73 76 92 101 105 154 212 359 643 1827"}}, "doubts": ["Some of these results are doubtful; see the notes after them."], "notes_on_the_results": {"doubts": ["On PET-MAD the molecule broke as it landed in 72 of 112 tries, so it probably also has a faster way to split than this one."]}, "run_times": ["a search for a fragment's poses with the learned potential PET-MAD (89 atoms): 1,050 s on 16 vCPUs (Intel Xeon).", "a search for a step's saddles with the learned potential PET-MAD (89 atoms): 1,041 s on 16 vCPUs (Intel Xeon).", "rev-vdW-DF2 search for a saddle and its ends in our DFT code, with the learned potential PET-MAD choosing the steps, 3 runs (89 atoms): 294 to 3,320 s each on 16 vCPUs (Intel Xeon).", "rev-vdW-DF2 relaxation of a slab in our DFT code (84 atoms): 23 s on 16 vCPUs (AMD EPYC).", "rev-vdW-DF2 single point on a slab in our DFT code, with a search for lower electronic states, 3 runs (84 to 89 atoms): 23 to 313 s each on 16 vCPUs (AMD EPYC).", "r²SCAN+rVV10 single point on a slab in our DFT code, with a search for lower electronic states, 2 runs (84 to 89 atoms): 89 to 184 s each on 16 vCPUs (AMD EPYC, Intel Xeon).", "optB88-vdW single point on a slab in our DFT code, with a search for lower electronic states, 2 runs (84 to 89 atoms): 34 to 144 s each on 16 vCPUs (AMD EPYC, Intel Xeon).", "RPBE single point on a slab in our DFT code, with a search for lower electronic states, 2 runs (84 to 89 atoms): 36 to 37 s each on 16 vCPUs (AMD EPYC).", "searches for saddles and their ends with a learned potential, and not DFT (89 atoms): 26 s on one shared H100.", "rev-vdW-DF2 force constants of an adsorbate by finite differences in our DFT code (89 atoms): 554 s on 16 vCPUs (Intel Xeon)."]}